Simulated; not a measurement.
{"formula": "C6H15NO8", "space_group": "P2_1", "property": "relaxed structure and formation energy", "method": {"name": "r²SCAN+rVV10", "program": "dft", "known_error": "On molecular and organic crystals with hydrogen in our tests, none with a Hubbard U, it put 14 formation energies 0.1 eV per atom below their measured enthalpies, and made volumes 5% too small, on average. Its competing phases and elements may have used one too. Put on one zero, their energies agreed within 0.13 meV per atom in nine of ten, but about one magnetic run in fifty ended in another state."}, "notes": ["The hull is built from a list of measured and predicted phases of these elements, in the same method. Most of those were relaxed by a learned potential and then loosely by DFT, which in a few left the potential's cell as it was.", "The formation energy leaves out zero-point energy, which matters with so much hydrogen, and in our tests those of compounds rich in N–H bonds lay 0.06 to 0.19 eV per atom below their measured enthalpies.", "An organic compound can lie far above the hull and still keep, since its bonds change only over high barriers.", "The groups are judged by their atoms' distances, and leave out bonds to metals.", "A label such as C1 counts that element's sites, in the structure's order.", "The formation energy is relative to graphite, H₂ molecules, O₂ molecules and N₂ molecules.", "Our list of phases has no other structure of this formula, so none was compared.", "The gap in r²SCAN+rVV10 is typically 20 to 30% too narrow, by our tests."], "structure": {"cell": {"a": 7.382, "b": 7.473, "c": 8.617, "beta": 92.51}, "sites": [["C", "2a", 0.1552, 0, 0.3379], ["C", "2a", 0.2048, 0.1892, 0.2868], ["C", "2a", 0.2917, 0.71, 0.4223], ["C", "2a", 0.2959, 0.6433, 0.9377], ["C", "2a", 0.334, 0.9024, 0.3793], ["C", "2a", 0.3259, 0.8352, 0.8891], ["H", "2a", 0.0552, 0.3545, 0.7391], ["H", "2a", 0.0133, 0.6359, 0.9548], ["H", "2a", 0.0755, 0.0111, 0.4417], ["H", "2a", 0.1252, 0.7165, 0.1127], ["H", "2a", 0.1277, 0.4953, 0.0768], ["H", "2a", 0.1889, 0.8223, 0.6884], ["H", "2a", 0.2457, 0.2467, 0.582], ["H", "2a", 0.2243, 0.116, 0.7263], ["H", "2a", 0.2849, 0.5557, 0.837], ["H", "2a", 0.3145, 0.4579, 0.3576], ["H", "2a", 0.3257, 0.9233, 0.9901], ["H", "2a", 0.3964, 0.9658, 0.4838], ["H", "2a", 0.4107, 0.6004, 0.0122], ["H", "2a", 0.4601, 0.8414, 0.8395], ["H", "2a", 0.4488, 0.3438, 0.7339], ["O", "2a", 0.0552, 0.9098, 0.2187], ["O", "2a", 0.1746, 0.2408, 0.1516], ["O", "2a", 0.189, 0.9002, 0.7809], ["O", "2a", 0.2081, 0.6739, 0.539], ["O", "2a", 0.2355, 0.2433, 0.6962], ["O", "2a", 0.2807, 0.283, 0.3958], ["O", "2a", 0.3485, 0.5922, 0.3251], ["O", "2a", 0.442, 0.9179, 0.2506], ["N", "2a", 0.1291, 0.6203, 0.0266]], "relaxed_in": "r²SCAN+rVV10", "before_relaxation": {"source": "a measured one from the Crystallography Open Database", "space_group": "P2_1", "cell": {"a": 7.603, "b": 7.503, "c": 8.798, "beta": 92.96}, "sites": [["C", "2a", 0.155, 0, 0.3362], ["C", "2a", 0.1999, 0.1903, 0.2872], ["C", "2a", 0.2866, 0.7098, 0.4201], ["C", "2a", 0.3007, 0.6404, 0.9405], ["C", "2a", 0.3272, 0.9021, 0.3761], ["C", "2a", 0.3305, 0.8284, 0.8885], ["H", "2a", 0.0198, 0.3769, 0.7538], ["H", "2a", 0.0415, 0.6246, 0.9583], ["H", "2a", 0.0922, 0.0067, 0.4226], ["H", "2a", 0.1261, 0.7131, 0.0991], ["H", "2a", 0.1376, 0.5163, 0.0659], ["H", "2a", 0.1895, 0.8112, 0.698], ["H", "2a", 0.2375, 0.2479, 0.6151], ["H", "2a", 0.2499, 0.152, 0.7432], ["H", "2a", 0.2923, 0.5602, 0.8598], ["H", "2a", 0.2943, 0.4675, 0.3661], ["H", "2a", 0.3128, 0.9215, 0.9601], ["H", "2a", 0.379, 0.9534, 0.4678], ["H", "2a", 0.3972, 0.5923, 0.0097], ["H", "2a", 0.4595, 0.8278, 0.8475], ["H", "2a", 0.4926, 0.3387, 0.7345], ["O", "2a", 0.0576, 0.9114, 0.2189], ["O", "2a", 0.167, 0.2435, 0.1574], ["O", "2a", 0.196, 0.8961, 0.7849], ["O", "2a", 0.2032, 0.678, 0.5333], ["O", "2a", 0.2372, 0.2479, 0.6993], ["O", "2a", 0.2741, 0.2826, 0.3945], ["O", "2a", 0.3421, 0.5921, 0.3299], ["O", "2a", 0.4312, 0.9154, 0.2506], ["N", "2a", 0.1356, 0.6216, 0.0239]]}}, "values": {"formation_energy_eV_per_atom": -0.723, "energy_above_hull_meV_per_atom": 132, "cohesive_energy_eV_per_atom": 4.35, "band_gap_eV": 5.04, "gap_is_direct": false, "least_direct_gap_eV": 5.11, "density_g_per_cm3": 1.6, "volume_Å3_per_atom": 7.91, "magnetic_order": "none", "covalent_groups_of_non_metals_per_formula_unit": {"C4H5O6": 1, "C2H8NO": 1, "H2O": 1}, "dimensions_of_bonding": 1, "is_polar": true, "nearest_neighbours_Å": {"H–O": 0.98, "H–N": 1.03, "C–H": 1.09, "C–O": 1.23}, "neighbours": {"C1 and C5": "1 H at 1.09 to 1.10 Å, 1 O at 1.40 to 1.41 Å and 2 C at 1.52 to 1.54 Å", "C2 and C3": "2 O at 1.23 to 1.30 Å (125° apart) and 1 C at 1.52 to 1.53 Å", "C4": "2 H at 1.09 Å (109° apart), 1 N at 1.49 Å and 1 C at 1.51 Å (N–C–C 113°)", "C6": "2 H at 1.09 and 1.10 Å (109° apart), 1 O at 1.43 Å and 1 C at 1.51 Å (O–C–C 113°)", "H1, H6, H7 and H8": "1 O at 0.99 to 1.00 Å, facing 1 O at 1.63 to 1.71 Å (O–H···O 170 to 176°)", "H2 and H4": "1 N at 1.03 to 1.04 Å, facing 1 O at 1.80 to 1.81 Å (N–H···O 160 to 161°)", "H3, H9, H11, H12, H13 and H14": "1 C at 1.09 to 1.10 Å", "H5": "1 N at 1.03 Å, facing 1 O at 2.03 Å (N–H···O 168°)", "H10": "2 O at 1.08 and 1.37 Å (177° apart)", "H15": "1 O at 0.98 Å, facing 1 O at 1.76 Å (O–H···O 171°)", "O1, O3, O7 and O8": "1 H at 0.98 to 1.08 Å and 1 C at 1.30 to 1.43 Å", "O2 and O4": "1 C at 1.23 to 1.24 Å", "O5": "2 H at 0.99 Å (107° apart)", "O6": "1 C at 1.28 Å and 1 H at 1.37 Å", "N": "3 H (2 at 1.03 and 1 at 1.04 Å) and 1 C at 1.49 Å"}, "lowest_mixture_of_other_formulas": [{"formula": "H2O", "space_group": "R-3", "share_of_atoms": 0.5, "formation_energy_eV_per_atom": -1.067, "structure_is_from": "the Materials Project"}, {"formula": "NH4HCO3", "space_group": "Pccn", "share_of_atoms": 0.333, "formation_energy_eV_per_atom": -0.965, "structure_is_from": "the Materials Project"}, {"formula": "C", "share_of_atoms": 0.167}], "energy_above_that_mixture_meV_per_atom": 132}, "measured": ["Measured at an unlisted temperature: a = 7.603 Å, b = 7.503 Å, c = 8.798 Å and β = 92.96° (Akkurt et al., Zeitschrift für Kristallographie - New Crystal Structures 215, 71, 2000; COD 8101156). The relaxed volume is 5.2% smaller. In the measured cell, the relaxed fractional coordinates put every atom but H within 0.09 Å of its measured place, and every H within 0.37 Å. A measured place of H is often rough, above all where it was found with X-rays, which hardly see H and put it too near the atom that it is bonded to."], "notes_on_the_results": {"notes": ["DFT reaches this structure both by itself and after a learned potential has taken the relaxation's first steps. No distortion of lower symmetry was looked for, except any that an order of spins or orbitals brings, so the crystal may be unstable against one.", "Its volume ends 5% smaller than in the measured structure from which it began. The calculation leaves out thermal and zero-point expansion.", "The strongest bonds, judged by their lengths, form chains and separate C₂H₈ON and H₂O groups, and the shortest contact between those is H–O at 1.63 Å. Between atoms other than H it is O–O at 2.61 Å.", "No moments survive from a start with parallel spins.", "The band gap is indirect, from a point near k = (0, 0.4, 0.5) to the zone-boundary point k = (0, 0, 0.5). The least direct gap lies at Γ. Here k is in the reciprocal axes of the conventional cell."]}, "run_times": {"relaxation_and_ground_state": ["The learned potential PET-MAD, first guess at the structure, which DFT may not use (60 atoms): 41 s on 4 vCPUs (Intel Xeon).", "r²SCAN+rVV10 single point, 2 runs (60 atoms, 3×3×3 k-mesh, spin-polarised): 19 s each on 16 vCPUs (AMD EPYC).", "r²SCAN+rVV10 relaxation, 4 runs (60 atoms): from 27 s (18 k-points, 11 steps) to 33 s (3×3×3 k-mesh, 12 steps) on 16 vCPUs (AMD EPYC), summing to 2.0 min.", "r²SCAN+rVV10 single point with band energies, 2 runs (60 atoms, 3×3×3 k-mesh): 20 s (bands at 33 k-points) and 33 s (bands at 71 k-points) on 16 vCPUs (AMD EPYC).", "Together these used 59 vCPU-minutes."]}}